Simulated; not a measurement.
{"series": "Permittivity and gap: perovskite KMO₃, as a (110) film at +2% biaxial strain", "what_changes": "M", "about": "These values are gathered from the members' own records, and the series may have further members that aren't given here. A pair of members is compared in the methods that have both. The methods disagree on it if two put it in opposite orders, each by more than any stated margin, and it's otherwise too close to tell if one is within that margin. Signs are counted likewise. A percentage is null where the mean size is within the margin. Agreement between methods doesn't show that they're right.", "quantities": [{"methods_and_checks": [{"for": ["Nb"], "about": "DFT in VASP at 0 K, in small ordered cells, from structures that the learned potential PET-MAD proposed. Each functional has its own relaxations. A ferroelectric cell's permittivity is that of one frozen domain. So a dopant or strain that makes it more polar can lower it here, and yet raise it at room temperature, by bringing the Curie point nearer. No such permittivity has a check against measurements. Of the checks against measurements that bear on such cells, r²SCAN+rVV10 passed 2 and missed 3, as the members' records say."}, {"for": ["Ta"], "about": "DFT in VASP at 0 K, in small ordered cells, from structures that the learned potential PET-MAD proposed. Each functional has its own relaxations. A ferroelectric cell's permittivity is that of one frozen domain. So a dopant or strain that makes it more polar can lower it here, and yet raise it at room temperature, by bringing the Curie point nearer. No such permittivity has a check against measurements. Of the checks against measurements that bear on such cells, r²SCAN+rVV10 passed 2 and missed 3, as the members' records say. "}]}, {"methods_and_checks": [{"for": ["Nb"], "about": "DFT in VASP at 0 K, in small ordered cells, from structures that the learned potential PET-MAD proposed. Each functional has its own relaxations. A ferroelectric cell's permittivity is that of one frozen domain. So a dopant or strain that makes it more polar can lower it here, and yet raise it at room temperature, by bringing the Curie point nearer. No such permittivity has a check against measurements. Of the checks against measurements that bear on such cells, r²SCAN+rVV10 passed 2 and missed 3, as the members' records say."}, {"for": ["Ta"], "about": "DFT in VASP at 0 K, in small ordered cells, from structures that the learned potential PET-MAD proposed. Each functional has its own relaxations. A ferroelectric cell's permittivity is that of one frozen domain. So a dopant or strain that makes it more polar can lower it here, and yet raise it at room temperature, by bringing the Curie point nearer. No such permittivity has a check against measurements. Of the checks against measurements that bear on such cells, r²SCAN+rVV10 passed 2 and missed 3, as the members' records say. "}]}, {"quantity": "the permittivity between fields of ±1 MV/cm normal to the film", "methods_and_checks": ["DFT in VASP at 0 K, in small ordered cells, from structures that the learned potential PET-MAD proposed. Each functional has its own relaxations. Of the checks against measurements that bear on such cells, r²SCAN+rVV10 passed none and missed 1, as the members' records say."]}, {"quantity": "the gap, in eV", "methods_and_checks": ["DFT in VASP at 0 K, in small ordered cells, from structures that the learned potential PET-MAD proposed. Each functional has its own relaxations, but for the hybrids and any G₀W₀, which are on the r²SCAN+rVV10 structures. Of the checks against measurements that bear on such cells, HSE06 passed 1 and missed none, as the members' records say."], "agreement": {"margin": 0.02, "all methods": {"on_each_pair's_order": {"agree": 0, "disagree": 1}}, "PBEsol against r²SCAN+rVV10": {"on_each_pair's_order": {"agree": 1, "disagree": 0}, "mean_difference": -0.475, "mean_absolute_difference_as_percent_of_the_mean_size": 18.2}, "LDA against r²SCAN+rVV10": {"on_each_pair's_order": {"agree": 0, "disagree": 1}, "mean_difference": -0.645, "mean_absolute_difference_as_percent_of_the_mean_size": 24.7}, "HSE06 against r²SCAN+rVV10": {"on_each_pair's_order": {"agree": 1, "disagree": 0}, "mean_difference": 0.96, "mean_absolute_difference_as_percent_of_the_mean_size": 36.7}, "dielectric-dependent hybrid against r²SCAN+rVV10": {"on_each_pair's_order": {"agree": 1, "disagree": 0}, "mean_difference": 1.2, "mean_absolute_difference_as_percent_of_the_mean_size": 45.9}}}]}